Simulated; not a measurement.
{"formula": "IrSbSe", "space_group": "P2_1/c", "property": "band gap under pressure", "method": {"name": "r²SCAN, from cells of slightly less and more volume with the shape and atoms relaxed, at 0 K", "program": "dft", "known_error": "In our tests of r²SCAN on nine mostly stiff crystals without moments, the gap's dE/d ln V was on average 1.0 eV from the measured one and its dE/dP 7 meV per GPa, though a soft crystal's error per GPa can be many times that."}, "notes": ["The slopes leave out spin–orbit coupling, which can change them."], "caution": "The crystal's structure or ground state is in some doubt; see the notes after the results.", "structure": {"cell": {"a": 6.442, "b": 6.227, "c": 6.439, "beta": 104.08}, "sites": [["Ir", "4e", 0.2437, 0.0035, 0.2463], ["Sb", "4e", 0.357, 0.6278, 0.1413], ["Se", "4e", 0.1437, 0.1264, 0.8529]], "relaxed_in": "r²SCAN", "starting_structure": "a calculated one from the Alexandria database"}, "values": {"gap_slope_with_pressure_meV_per_GPa": 15.7, "gap_slope_with_log_volume_eV": -2.13, "least_direct_gap_slope_with_log_volume_eV": -2.78, "hydrostatic_bulk_modulus_GPa": 136}, "ground_state": {"method": "r²SCAN", "program": "dft", "energy_above_hull_meV_per_atom": 21, "band_gap_eV": 0.45, "band_gap_with_spin_orbit_eV": 0.44, "magnetic_order": "none"}, "notes_on_the_results": {"notes": ["With 2% less and more volume (steps of 0.02 in ln V), and the shape and atoms relaxed, the pressure changes by +2.86 and −2.58 GPa, which is a bulk modulus of 136 GPa. Each 1% of volume changes a by 0.36%, b by 0.29% and c by 0.37%, and the angles too.", "The r²SCAN gap changes by +44 meV when squeezed and by −41 meV when stretched, so dE/d ln V is −2.13 eV and dE/dP is 15.7 meV per GPa.", "The least direct gap changes by +57 meV when squeezed and by −54 meV when stretched, so its dE/d ln V is −2.78 eV and its dE/dP is 20.4 meV per GPa.", "The remaining notes are on the crystal's structure and ground state.", "The crystal lies 21 meV per atom above another structure of this formula, one built by analogy with a form of IrSbS, in space group Pca2_1.", "Another structure of this formula, one from the Materials Project in space group P2_13, lies 19 meV per atom below the crystal.", "In r²SCAN, a gap as narrow as this crystal's is often half the real one, or less."]}, "run_times": {"this_property": ["r²SCAN relaxation in a fixed cell, 7 runs (12 atoms, 150 k-points): from 13 s (3 steps) to 37 s (5 steps) on 16 vCPUs (Intel Xeon), summing to 2.8 min.", "r²SCAN single point with band energies, 3 runs (12 atoms, 90 k-points): from 8 s (bands at 48 k-points) to 18 s (bands at 70 k-points) on 16 vCPUs (Intel Xeon), summing to 37 s.", "Together these used 55 vCPU-minutes."]}}